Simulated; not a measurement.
{"formula": "Ba2ZrGeO6", "space_group": "Fm-3m", "property": "effective masses", "method": {"name": "r²SCAN without spin–orbit coupling or phonons, as the bare bands' conductivity masses, averaged over each edge's carriers at 300 K", "program": "The DFT code and BoltzTraP2 26.3.1", "known_error": "In our tests against HSE06 with spin–orbit coupling, r²SCAN's mean masses were 8% off for the electrons of 12 semiconductors and 13% off for the holes of nine, which were mostly too light."}, "notes": ["The distance to the next band is the least at one k-point, among the states within 0.1 eV of the edge.", "The remaining notes are on the crystal's structure and ground state.", "The gap in r²SCAN is typically 20 to 30% too narrow, by our tests."], "structure": {"cell": {"a": 8.088}, "sites": [["Ba", "8c", 0.25, 0.25, 0.25], ["Zr", "4a", 0, 0, 0], ["Ge", "4b", 0.5, 0.5, 0.5], ["O", "24e", 0.2607, 0, 0]], "relaxed_in": "r²SCAN", "starting_structure": "a calculated one from the Alexandria database"}, "values": {"electron_mass_mₑ": 0.46, "electron_density_of_states_mass_mₑ": 0.94, "effective_density_of_conduction_states_at_300_K_per_cm3": 2.3e+19, "conduction_bottom_at": "X", "distance_to_the_next_conduction_band_eV": 0.32, "hole_mass_mₑ": 2.0, "hole_density_of_states_mass_mₑ": 6.8, "effective_density_of_valence_states_at_300_K_per_cm3": 4.4e+20, "valence_top_at": "Γ", "distance_to_the_next_valence_band_eV": 0.0}, "ground_state": {"method": "r²SCAN", "program": "dft", "energy_above_hull_meV_per_atom": 32, "magnetic_order": "none"}, "notes_on_the_results": {"notes": ["Three bands meet at the valence top, to within 5 meV."]}, "run_times": {"this_property": ["r²SCAN single point with band energies, 4 runs (10 atoms, 4×4×4 k-mesh): from 6 s (bands at 20 k-points) to 11 s (bands at 108 k-points) on 4 vCPUs (AMD EPYC), summing to 34 s.", "r²SCAN single point with band energies, 2 runs (10 atoms, 4×4×4 k-mesh, bands at 320 k-points): 9 to 10 s each on 16 vCPUs (AMD EPYC).", "BoltzTraP2, band interpolation and Boltzmann transport (10 atoms, 9 bands, 302 irreducible k-points): 15 s on 4 vCPUs (AMD EPYC).", "Together these used 8.3 vCPU-minutes."]}}